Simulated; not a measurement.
{"formula": "BiInO4", "space_group": "Cmmm", "property": "orbital make-up of the electronic states", "method": {"name": "r²SCAN, with Löwdin's projections of the states", "program": "our DFT code", "known_error": "In our tests on 61 crystals, our DFT code and VASP agreed within 0.05 eV on a centre and 1 point on a share nine times in ten, but another choice of orbitals often changes a share by 10 to 60% of itself, and typically moves a centre by 0.1 eV, or by 0.3 for an early metal's d and 0.7 for a metal's p."}, "notes": ["Our DFT code projects the states on free atoms' orbitals, made orthogonal by Löwdin's method, and our own script averages over energy, so counts and shares are approximate.", "A shell's centre is the mean energy of the middle 80% of its filled states, over all its element's atoms, and its marks are the means around their 10% and 90% points. Its count includes its share of the bonds, so a formally empty shell has one too.", "What a shell has below the lowest energy that is counted, as in the 2s bands of N, O and F, is left out, so its count can be short.", "Energies are from the Fermi level, and states are counted down to −12 eV, or −17 for Bi 6s and In 5s. A shell may have gaps between its marks, so its centre is a mean and needn't be a level. Weight in a distant band can pull a mark far out, and the centre too.", "Densities of states are of both spins, and are converged to about 5%, except beside narrow peaks and in dips. Those at the Fermi level are averaged over about 0.1 eV, so beside a steep edge they take in its tail.", "The rest of the states lies in shells that aren't named, such as most elements' outer s, or in no orbital, as between the atoms.", "These states are calculated without spin–orbit coupling, which would split Bi 6p and In 5p."], "caution": "The crystal's structure or ground state is in some doubt; see the notes after the results.", "values": {"filled_shells": {"Bi 6s": {"electrons_per_atom": 1.0, "centre_eV": -8.82, "lower_mark_eV": -10.4, "upper_mark_eV": -7.3}, "Bi 6p": {"electrons_per_atom": 1.1, "centre_eV": -3.96, "lower_mark_eV": -5.2, "upper_mark_eV": -2.3}, "In 5s": {"electrons_per_atom": 0.5, "centre_eV": -4.78, "lower_mark_eV": -7.2, "upper_mark_eV": -2.9}, "In 5p": {"electrons_per_atom": 0.7, "centre_eV": -2.97, "lower_mark_eV": -4.9, "upper_mark_eV": -1.6}, "O 2p": {"electrons_per_atom": 4.9, "centre_eV": -2.04, "lower_mark_eV": -5.0, "upper_mark_eV": -0.6}}, "states_at_the_fermi_level_per_eV_per_atom": 0.014, "mean_states_per_eV_per_atom_in_ranges_from_the_fermi_level": {"−1.5 to 0 eV": 1.08, "−0.3 to 0 eV": 0.13, "0 to 0.3 eV": 0.004, "0 to 1.5 eV": 0.016}, "shares_at_the_fermi_level_percent": {"O 2p": 94, "Bi 6s": 2, "In 5s": 1, "the rest": 2}, "states_at_the_fermi_level_per_eV_per_atom_of_its_element": {"Bi 6s": 0.002, "Bi 6p": 0.0, "In 5s": 0.001, "In 5p": 0.0, "O 2p": 0.02}}, "structure": {"cell": {"a": 6.795, "b": 7.052, "c": 3.347}, "sites": [["Bi", "2a", 0, 0, 0], ["In", "2c", 0.5, 0, 0.5], ["O", "4g", 0.303, 0, 0], ["O", "4j", 0, 0.1907, 0.5]], "relaxed_in": "r²SCAN", "starting_structure": "a calculated one from the Open Quantum Materials Database"}, "ground_state": {"method": "r²SCAN", "program": "our DFT code", "energy_above_hull_meV_per_atom": 27, "magnetic_order": "none"}, "notes_on_the_results": {"notes": ["Within 1.5 eV of the Fermi level the density of states, per eV and atom and averaged over about 0.1 eV, is highest (1.89) at −0.70 eV. It stays above half of that from −1.43 to −0.43 eV. Within 1.5 eV of the Fermi level it is lowest (0.005) at +0.15 eV.", "The remaining notes are on the crystal's structure and ground state.", "The ground state's bands, in r²SCAN, touch or overlap only slightly, and that functional can close a real gap."]}, "run_times": {"this_property": ["Our DFT code, r²SCAN single point with density of states (6 atoms, 539 k-points, 3,920-point k-mesh for the density of states): 9 s on 16 vCPUs (AMD EPYC)."]}}